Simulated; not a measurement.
{"formula": "TlNiIrCl6", "space_group": "P312", "property": "magnetic ordering temperature, exchange couplings and magnons", "method": {"name": "r²SCAN+U+rVV10 (U = 2.4 eV on Ni) fit to collinear orders' energies, with a classical Monte Carlo", "program": "The DFT code and UppASD 6.0.2", "known_error": "On oxides and fluorides with a U it was mostly too low, and came within a quarter of the measured ordering temperature for 7 of 9 in our first test but only 1 of 11 in a second, where it gave 0.1 to 2 times the measured one, and it was far too high for a ferromagnetic iodide."}, "notes": ["These values belong to the calculated collinear order, which may well not be the real one, and another order would have others.", "The couplings are from the energies of collinear orders, with the relaxed crystal held. 14 runs were made, in cells of up to 36 atoms. The k-meshes have 12 to 32 points.", "The model leaves out anisotropy, which can hold a collinear order against a small gain.", "The Curie–Weiss temperature is much rougher than an ordering temperature, and can have the wrong sign where couplings compete.", "A coupling's neighbours are the number of such pairs that an atom of its first site has, on average.", "With the same couplings, quantum spins S would have mean-field and Curie–Weiss temperatures (S + 1)/S times as large as these classical ones.", "With a U the couplings and magnons may still be too strong. Classical spins order too low, which can hide that in the temperature.", "The values leave out spin–orbit coupling.", "The remaining notes are on the crystal's structure and ground state.", "In our tests on five chlorides and bromides, the gap in r²SCAN with a U was up to 1.5 eV too narrow.", "With spin–orbit coupling a gap in r²SCAN+U+rVV10 is usually too narrow, so it needn't be nearer the real one than the gap without.", "r²SCAN+U+rVV10 can choose the wrong magnetic order, or give one to a crystal that really has none."], "caution": "Some of these results are doubtful; see the notes after them.", "structure": {"cell": {"a": 6.133, "c": 7.134}, "sites": [["Tl", "1a", 0, 0, 0], ["Ni", "1d", "1/3", "2/3", 0.5], ["Ir", "1f", "2/3", "1/3", 0.5], ["Cl", "6l", 0.3639, 0.0071, 0.6871]], "relaxed_in": "r²SCAN+U+rVV10 (U = 2.4 eV on Ni)", "starting_structure": "a calculated one from the Alexandria database"}, "values": {"neel_temperature_K": null, "mean_field_temperature_K": null, "curie_weiss_temperature_K": -2.1, "model_keeps_the_order": false, "magnon_bandwidth_meV": null, "mean_spins_with_what_they_induce_μB": {"Ni": 2.0}, "chief_couplings": [{"pair": "Ni–Ni", "distance_Å": 6.13, "neighbours": 6, "spins": "67% opposed", "J_meV": -0.02}, {"pair": "Ni–Ni", "distance_Å": 7.13, "neighbours": 2, "spins": "opposed", "J_meV": -0.16}, {"pair": "Ni–Ni", "distance_Å": 9.41, "neighbours": 6, "spins": "33% opposed", "J_meV": -0.03}, {"pair": "Ni–Ni", "distance_Å": 9.41, "neighbours": 6, "spins": "33% opposed", "J_meV": 0.01}]}, "ground_state": {"method": "r²SCAN+U+rVV10", "program": "dft", "energy_above_hull_meV_per_atom": 38, "magnetic_order": "antiferromagnetic", "kind_of_order_is_decided_in_this_method": false}, "notes_on_the_results": {"notes": ["They are fitted to E = −Σ J e·e over pairs of unit vectors, so a positive J favours parallel spins. There are 4 couplings, out to 9.4 Å, which take in those of longer bonds. The fit misses the energies by 0.00 meV per spin, where those energies span 0.44 meV per spin.", "All of one atom's couplings add up to: Ni +0.33 meV. In such a sum each counts as positive where it favours this order. In the model, parallel spins lie 0.44 meV per spin above this order, with the structure held.", "Cooled in UppASD, the model ends in a spiral or canted state, 0.03 meV per spin below this order. That gain is 16.1% of the cooled state's energy. In that state the Ni–Ni pairs at 9.41 Å that are opposed in this order have a mean cosine of +0.43, and the Ni–Ni pairs at 9.41 Å that are parallel in this order have a mean cosine of +0.43.", "In a classical Monte Carlo (UppASD) the cooled state orders at 0.71 K, against 1.5 K in mean field. Since that state isn't the collinear order that was calculated, neither of its temperatures is given as a value.", "The remaining notes are on the crystal's structure and ground state.", "The magnetic order is undecided, since the lowest states are too close to rank with confidence.", "The gap depends on the order: in r²SCAN+U+rVV10 and on the same k-points, another state, with a net moment of 2.0 μB per formula unit, has a gap that is 0.08 eV narrower."]}, "run_times": {"this_property": ["r²SCAN+U+rVV10 single point, 12 runs (spin-polarised): from 6 s (18 atoms, 24 k-points) to 66 s (36 atoms, 12 k-points) on 16 vCPUs, summing to 5.3 min.", "r²SCAN+U+rVV10 single point, 2 runs (18 atoms, 32 k-points, spin-polarised): 39 to 43 s each on 4 vCPUs (Intel Xeon).", "UppASD, classical Heisenberg Monte Carlo temperature scan with the model's ground state (2 spins and 20 couplings per cell, supercells of some thousands of spins): 49 s on 16 vCPUs (AMD EPYC).", "Together these used 1.7 vCPU-hours."]}}